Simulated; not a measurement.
{"formula": "La3Pt4Ga2", "space_group": "C2/m", "property": "surface energy and work function", "of": {"face": "(0 1 0)", "termination": "La3Pt4Ga2, with La3Pt4Ga2 at 2.17 Å beneath it as cut"}, "method": {"name": "r²SCAN on a slab", "program": "dft", "known_error": "In our r²SCAN tests, work functions were 0.2 eV too low on average and up to 0.7 (37 faces of 16 crystals), and five elements' mean surface energies within 21% of measurement; compounds' are untested."}, "notes": ["The surface stress is rough: in our test on one face of a metal, it went from 0.8 to 1.9 N/m with the mesh and the thickness.", "The cut breaks 17.4 La–Pt (3.01 to 3.20 Å), 8.7 La–Ga (3.21 to 3.56 Å), 4.4 Pt–Ga (2.53 Å) and 2.2 Pt–Pt (2.87 Å) bonds per nm², for the two new faces together.", "The slab is bare and stoichiometric. A learned potential (PET-OMat) chose its cut and starting positions, from which r²SCAN relaxed it. A reconstruction may have been missed, and no other thickness was tried.", "The values leave out spin–orbit coupling."], "caution": "The crystal's structure or ground state is in some doubt; see the notes after the results.", "structure": {"cell": {"a": 11.215, "b": 4.348, "c": 8.933, "beta": 113.69}, "sites": [["La", "2a", 0, 0, 0], ["La", "4i", 0.3644, 0, 0.3052], ["Pt", "4i", 0.0926, 0, 0.416], ["Pt", "4i", 0.2894, 0, 0.9253], ["Ga", "4i", 0.3352, 0, 0.6653]], "relaxed_in": "r²SCAN", "starting_structure": "a calculated one from the Alexandria database", "slab": {"atoms": 45, "thickness_A": 10.9, "surface_cell": {"a": 8.93, "b": 11.18, "gamma": 66.7}}}, "values": {"surface_energy_J_per_m2": 1.25, "work_function_eV": 3.43, "tensile_surface_stress_averaged_over_directions_N_per_m": 1.3, "outer_atoms_move_out_from_slab_middle_A": {"La": {"least": -0.22, "greatest": -0.1}, "Pt": {"least": -0.2, "greatest": -0.08}, "Ga": 0.11}}, "ground_state": {"method": "r²SCAN", "program": "dft", "energy_above_hull_meV_per_atom": 18, "magnetic_order": "none"}, "notes_on_the_results": {"notes": ["The remaining notes are on the crystal's structure and ground state.", "Learned potentials relaxed some other structures of this formula and put them higher, and DFT didn't calculate them, so one may still be lower."]}, "run_times": {"this_property": ["The learned potential PET-OMat, first guess at the structure, which DFT may not use (9 atoms): 9 s on 4 vCPUs (AMD EPYC).", "The learned potential PET-OMat, screening and relaxations of candidate slabs, 3 runs (at most 112 atoms): from 38 s (1 face) to 4.8 min (15 faces) on 16 vCPUs (AMD EPYC), summing to 6.8 min.", "r²SCAN relaxation in a fixed cell, 3 runs (cell with vacuum): from 18 s (18 atoms, 81 k-points, 5 steps) to 2.0 min (45 atoms, 20 k-points, 7 steps) on 16 vCPUs, summing to 3.8 min.", "r²SCAN single point, 6 runs: from 35 s (45 atoms, 35 k-points, cell with vacuum) to 87 s (27 atoms, 91 k-points, cell with vacuum) on 16 vCPUs, summing to 5.1 min.", "Together these used 4.2 vCPU-hours.", "These runs were for 3 cuts of its faces together."]}}